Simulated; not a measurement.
{"formula": "Mn4O7", "space_group": "P-1", "property": "magnetic ground state among collinear orders", "method": {"name": "r²SCAN+U (U = 1.7 eV on Mn)", "program": "dft", "known_error": "On oxides and halides with a U in our tests, it told rightly whether a magnet has a net moment or is an antiferromagnet in 158 of 184, missed measured ordered moments by 0.3 μB on average, and gave an order to 10 of 11 that really have none. Its competing phases and elements may have used one too. Put on one zero, their energies agreed within 0.13 meV per atom in nine of ten, but about one magnetic run in fifty ended in another state."}, "notes": ["The moments are spins alone, and a site's is that within a sphere whose radius is about 0.4 of its atom's shortest bond.", "A label such as Mn1 counts that element's sites, in the structure's order.", "In our tests on oxides, the gap in r²SCAN with a U missed measured ones by 0.5 eV on average, and was about as often too wide as too narrow."], "caution": "Some of these results are doubtful; see the notes after them.", "values": {"magnetic_order": "ferromagnetic", "kind_of_order_is_decided_in_this_method": false, "net_moment_μB_per_formula_unit": 14.0, "magnetisation_T": 1.48, "site_moments_μB": {"Mn1": 2.79, "Mn2": 3.27, "Mn3": 2.84, "Mn4": 3.21, "O1": -0.04, "O3": -0.07, "O4": -0.06, "O6": -0.04}, "list_of_orders": [{"order": "parallel spins", "energy_meV_per_magnetic_atom": 0}, {"order": "spins opposed in none of the Mn1–Mn2 pairs at 2.69 Å, none of the Mn4–Mn4 pairs at 2.88 Å, none of the Mn1–Mn3 pairs at 2.90 Å, none of the Mn3–Mn3 pairs at 2.93 Å, none of the Mn1–Mn3 pairs at 2.97 Å, all of the Mn1–Mn2 pairs at 3.32 Å, all of the Mn3–Mn4 pairs at 3.51 Å, none of the Mn1–Mn4 pairs at 3.59 Å and none of the Mn3–Mn4 pairs at 3.61 Å", "energy_meV_per_magnetic_atom": 6.9}, {"order": "spins opposed in none of the Mn1–Mn2 pairs at 2.69 Å, none of the Mn4–Mn4 pairs at 2.88 Å, none of the Mn1–Mn3 pairs at 2.90 Å, all of the Mn3–Mn3 pairs at 2.93 Å, none of the Mn1–Mn3 pairs at 2.97 Å, none of the Mn1–Mn2 pairs at 3.32 Å, none of the Mn3–Mn4 pairs at 3.51 Å, none of the Mn1–Mn4 pairs at 3.59 Å and half of the Mn3–Mn4 pairs at 3.61 Å", "energy_meV_per_magnetic_atom": 9.4}, {"order": "spins opposed in all of the Mn1–Mn2 pairs at 2.69 Å, none of the Mn4–Mn4 pairs at 2.88 Å, all of the Mn1–Mn3 pairs at 2.90 Å, none of the Mn3–Mn3 pairs at 2.93 Å, all of the Mn1–Mn3 pairs at 2.97 Å, all of the Mn1–Mn2 pairs at 3.32 Å, none of the Mn3–Mn4 pairs at 3.51 Å, all of the Mn1–Mn4 pairs at 3.59 Å and none of the Mn3–Mn4 pairs at 3.61 Å", "energy_meV_per_magnetic_atom": 11.8}]}, "structure": {"cell": {"a": 5.331, "b": 6.894, "c": 7.22, "alpha": 61.42, "beta": 72.04, "gamma": 75.95}, "sites": [["Mn", "2i", 0.1606, 0.0947, 0.2698], ["Mn", "2i", 0.1999, 0.0922, 0.7653], ["Mn", "2i", 0.2818, 0.6308, 0.5871], ["Mn", "2i", 0.2904, 0.6316, 0.0852], ["O", "2i", 0.0052, 0.1694, 0.0324], ["O", "2i", 0.0805, 0.378, 0.2658], ["O", "2i", 0.1572, 0.7898, 0.3078], ["O", "2i", 0.2193, 0.9335, 0.5579], ["O", "2i", 0.3588, 0.3517, 0.5786], ["O", "2i", 0.3959, 0.5304, 0.8415], ["O", "2i", 0.4884, 0.8945, 0.8737]], "relaxed_in": "r²SCAN+U (U = 1.7 eV on Mn)", "starting_structure": "a calculated one from the Open Quantum Materials Database"}, "ground_state": {"method": "r²SCAN+U", "program": "dft", "energy_above_hull_meV_per_atom": 36}, "notes_on_the_results": {"notes": ["A second start reached a lower form with another magnetic state, so the kind of order isn't decided.", "By their coarse meshes of k-points, the list's energies can be several meV off.", "Started from a learned potential's guess instead, DFT relaxes the crystal into another form, with space group P-1 and 10.13 Å³ per atom, which is 16 meV per atom lower. That form is antiferromagnetic, with moments of up to 3.28 μB within atomic spheres.", "Another structure of this formula, one built by analogy with a form of V₄O₇, in space group P-1 too, with much the same sites, lies 14 meV per atom below the crystal.", "This is the lowest state found from 43 collinear starts. The list's distances and energies, per Mn, are from rougher runs with fewer k-points, on the structure relaxed from parallel spins. The list leaves out further states, from +9.8 up.", "The electrons with a U may settle in several states, and this is the lowest that a search found in this cell."]}}